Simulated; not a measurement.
{"formula": "Zr2Ni3P3", "space_group": "Pnma", "property": "electric field gradients and quadrupole couplings", "method": {"name": "r²SCAN", "program": "our DFT code", "known_error": "In our tests on 74 crystals, 83 quadrupole couplings of various elements lay typically 10% from the measured ones, and within 25% four times in five, though small ones can be far off."}, "notes": ["The gradients are for atoms at rest. Vzz is the tensor's principal value of largest size. A coupling is the size of eQVzz/h, for the isotope's tabulated quadrupole moment Q (Stone, IAEA, INDC(NDS)-0833, 2021). A site's number counts its element's sites in the structure's order."], "caution": "Some of these results are doubtful; see the notes after them.", "structure": {"cell": {"a": 12.276, "b": 3.625, "c": 10.001}, "sites": [["Zr", "4c", 0.0041, 0.25, 0.1631], ["Zr", "4c", 0.2908, 0.25, 0.0736], ["Ni", "4c", 0.0169, 0.25, 0.596], ["Ni", "4c", 0.2822, 0.25, 0.3652], ["Ni", "4c", 0.3351, 0.25, 0.7758], ["P", "4c", 0.101, 0.25, 0.3975], ["P", "4c", 0.1464, 0.25, 0.7631], ["P", "4c", 0.3712, 0.25, 0.5553]], "relaxed_in": "r²SCAN", "starting_structure": "a calculated one from the Materials Project"}, "values": {"sites": {"Zr1": {"Vzz_1e21_V_per_m2": -3.86, "asymmetry": 0.54, "isotope": "91Zr", "quadrupole_coupling_size_MHz": 16.4, "highest_NQR_line_MHz": 4.68}, "Zr2": {"Vzz_1e21_V_per_m2": 2.48, "asymmetry": 0.29, "isotope": "91Zr", "quadrupole_coupling_size_MHz": 10.6, "highest_NQR_line_MHz": 3.12}, "Ni1": {"Vzz_1e21_V_per_m2": 0.81, "asymmetry": 0.16, "Vzz_axis": "at 43° to its shortest bond (to P)", "isotope": "61Ni", "quadrupole_coupling_size_MHz": 3.17, "highest_NQR_line_MHz": 1.59}, "Ni2": {"Vzz_1e21_V_per_m2": 2.97, "asymmetry": 0.25, "Vzz_axis": "at 77° to its shortest bond (to P)", "isotope": "61Ni", "quadrupole_coupling_size_MHz": 11.6, "highest_NQR_line_MHz": 5.88}, "Ni3": {"Vzz_1e21_V_per_m2": 2.02, "asymmetry": 0.12, "Vzz_axis": "at 63° to its shortest bond (to P)", "isotope": "61Ni", "quadrupole_coupling_size_MHz": 7.9, "highest_NQR_line_MHz": 3.96}, "P1": {"Vzz_1e21_V_per_m2": -2.34, "asymmetry": 0.14}, "P2": {"Vzz_1e21_V_per_m2": 2.49, "asymmetry": 0.8}, "P3": {"Vzz_1e21_V_per_m2": 1.81, "asymmetry": 0.42}}}, "ground_state": {"method": "r²SCAN", "program": "our DFT code", "energy_above_hull_meV_per_atom": 0, "magnetic_order": "none"}, "notes_on_the_results": {"notes": ["At Ni1, a coarser mesh of k-points changes the gradient by 7%.", "By Löwdin's projections, Ni1's d orbitals hold 8.90 electrons, and dxy + dx²−y² − (dxz + dyz)/2 − dz² is +0.06, with z along the axis of Vzz; Ni2's d orbitals hold 8.89 electrons, and dxy + dx²−y² − (dxz + dyz)/2 − dz² is +0.10, with z along the axis of Vzz; Ni3's d orbitals hold 8.90 electrons, and dxy + dx²−y² − (dxz + dyz)/2 − dz² is +0.04, with z along the axis of Vzz. These counts move charge from anions to cations, so they compare only between sites with like neighbours, and to about 0.03 electron. A positive imbalance makes Vzz more positive, but uneven p orbitals, which aren't counted, often outweigh it.", "The gradient at Ni1, Ni2 and Ni3 is less sure than the known error says. In our repeats of gradients over 0.3 × 10²¹ V/m² that passed our other checks, our DFT code's and VASP's sizes differed by over a quarter at 17 of 48 sites of Ni and 12 of 44 of Ir, against 4% of all others.", "At Zr1, Zr2, P1, P2 and P3, a coarser mesh of k-points may change the gradient by up to a quarter, or by 0.04 × 10²¹ V/m² where it is small.", "Where the asymmetry is near 1, Vzz's sign and axis say little."]}, "run_times": {"this_property": ["Our DFT code, r²SCAN single point with electric field gradients, 2 runs (32 atoms): 30 s (120 k-points) and 53 s (240 k-points) on 16 vCPUs (AMD EPYC).", "Our DFT code, r²SCAN single point (32 atoms, 216 k-points): 68 s on 16 vCPUs (AMD EPYC).", "Together these used 40 vCPU-minutes."]}}